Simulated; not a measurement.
{"formula": "AgPtH2Cl8", "space_group": "C2/m", "property": "band gap", "method": {"name": "HSE06, without phonons or spin–orbit coupling, but for the values that name the coupling", "program": "dft", "known_error": "We have no test on such magnets, and in our tests on 44 magnetic insulators of 3d metals HSE06 missed the measured gap by 0.7 eV on average."}, "notes": ["Whether the gap is direct is judged in the zone of the magnetic cell, which is twice as large as the crystal's primitive cell and folds its bands.", "That is with the moments along c, and is only an estimate, since a magnet's band edges may be other states in the two methods.", "The remaining notes are on the crystal's structure and ground state.", "r²SCAN+rVV10 can choose the wrong magnetic order, or give one to a crystal that really has none."], "values": {"band_gap_eV": 1.13, "gap_type": "indirect", "least_direct_gap_eV": 1.23, "band_gap_with_spin_orbit_eV": 1.13, "sizes_of_the_largest_moments_within_atomic_spheres_μB": {"Ag": 0.42, "Cl": 0.12}}, "structure": {"cell": {"a": 9.623, "b": 7.772, "c": 7.045, "beta": 91.72}, "sites": [["Ag", "2a", 0, 0, 0], ["Pt", "2c", 0, 0, 0.5], ["H", "4i", 0.2855, 0, 0.8002], ["Cl", "4i", 0.2428, 0, 0.5053], ["Cl", "4i", 0.3008, 0, 0.9873], ["Cl", "8j", 0.0016, 0.2105, 0.7348]], "relaxed_in": "r²SCAN+rVV10", "starting_structure": "a calculated one from the Alexandria database"}, "ground_state": {"method": "r²SCAN+rVV10", "program": "dft", "energy_above_hull_meV_per_atom": 10, "band_gap_eV": 0.16, "band_gap_with_spin_orbit_eV": 0.15, "magnetic_order": "antiferromagnetic"}, "notes_on_the_results": {"notes": ["Spin–orbit coupling doesn't change the gap in r²SCAN+rVV10 on this structure, and so is taken not to change HSE06's.", "The coupling changes the ground state's gap by at most a third, and on average narrows its direct gaps by under a third of the least one, so the bands are taken not to be inverted by it.", "The remaining notes are on the crystal's structure and ground state.", "The crystal's relaxation began in space group P-1 with 12 atoms in the primitive cell, and ended within 0.03 Å of the higher symmetry of space group C2/m."]}, "run_times": {"this_property": ["HSE06 single point with band energies, 2 runs (24 atoms, 3×3×3 k-mesh, spin-polarised): 1.7 min (bands at 14 k-points) and 2.2 min (bands at 9 k-points) on 32 vCPUs (Intel Xeon)."]}}